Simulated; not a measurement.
{"formula": "LiTbO2", "space_group": "Pnma", "property": "large polarons", "method": {"name": "r²SCAN, by Fröhlich's model and Feynman's solution of it, from the band masses, the Born charges and the vibrations at Γ", "program": "our DFT code", "known_error": "In our tests on six simple semiconductors and halides, the electrons' coupling lay within 20% of the value that follows from measurements in five (listed by Devreese, arXiv:cond-mat/0004497) and was half of it in CuCl (whose measured phonon we took from memory), and holes, edges of d or f bands and compounds of Pb, Bi or Po weren't tested; none of those tests used our PAW files with 4f in the core."}, "notes": ["With 4f held in the core, the band edges are those of the other electrons, and the real crystal may have a 4f level between them.", "Masses are in electron masses, at the polar phonons' energy from each band edge, and α is the Fröhlich coupling. The model leaves out short-range forces, which can trap a carrier whatever its α.", "Here k is in the reciprocal vectors of the cell that is given.", "The remaining notes are on the crystal's structure and ground state.", "Tb is calculated as trivalent, with its 4f electrons held in the core, so their moment and levels are left out. Its PAW file is pslibrary's, regenerated with an added f projector that was set by agreement with VASP.", "Tb's filled 4f level can really lie above the anions' bands, and narrow the gap greatly.", "The gap in r²SCAN is usually too narrow, unless a real 4f level lies inside it."], "caution": "The crystal's structure or ground state is in some doubt; see the notes after the results.", "values": {"electron_frohlich_coupling": 3.08, "electron_polaron_binding_meV": 223, "electron_polaron_mass_m_e": 2.4, "hole_frohlich_coupling": null, "hole_polaron_binding_meV": null, "hole_polaron_mass_m_e": null, "mean_longitudinal_polar_phonon_meV": 70}, "structure": {"cell": {"a": 11.23, "b": 3.39, "c": 5.283}, "sites": [["Li", "4c", 0.0657, 0.25, 0.0961], ["Tb", "4c", 0.3596, 0.25, 0.0453], ["O", "4c", 0.0268, 0.25, 0.743], ["O", "4c", 0.2036, 0.25, 0.3029]], "relaxed_in": "r²SCAN", "starting_structure": "a calculated one from the Materials Project"}, "ground_state": {"method": "r²SCAN", "program": "our DFT code", "energy_above_hull_meV_per_atom": 0, "magnetic_order_without_4f_moments": "none"}, "notes_on_the_results": {"notes": ["ε∞ is 3.59 and ε₀ is 14.7, and 1/ε∞ − 1/ε₀, as a mean over directions, is 0.209. The longitudinal polar modes that screen most lie between 44 and 86 meV.", "Electrons, at Γ: the conductivity mass is 1.1, and α uses ⟨√m⟩² = 1.1. Summed over the polar modes, α is 3.08, and with a mean phonon of 69 meV the length √(ħ/2mω) is 7.1 Å. The polaron is bound by 223 meV, and its mass is 2.4. With the band's anisotropy, the coupling adds to the polaron's mass, to first order, as α = 3.66 would in a round band. By direction and band, the masses run from about 0.54 to 2.7 or more, so one mass stands for them only roughly. The band is no ellipsoid, and by a rough estimate its warping could change the polaron's mass by a tenth to a fifth.", "Holes, at a point near k = (0, 0, 0.13): the conductivity mass is 5.0, and α uses ⟨√m⟩² = 6.4, over 2 bands. Summed over the polar modes, α is 7.44, and with a mean phonon of 70 meV the length √(ħ/2mω) is 2.9 Å. The polaron is bound by 612 meV, and its mass is 120. With the band's anisotropy, the coupling adds to the polaron's mass, to first order, as α = 8.29 would in a round band. The bands' mixing, which is left out, would make the polaron heavier. By direction and band, the masses run from about 2.6 to 18 or more, so one mass stands for them only roughly. The polaron's binding and mass are unsure, since so strongly coupled a carrier may well trap itself and hop, which a large polaron's model doesn't describe. The conductivity mass and the polaron's mass are unsure, since they depend on how the band is interpolated and averaged between the calculated directions. None of these numbers for the holes counts as a value, since in r²SCAN another valley at a point near k = (0.46, 0, 0), or a flat stretch of the band, lies within 0.05 eV of their edge, and the model leaves that out.", "Each band within 0.12 eV of an edge is calculated out to 0.4 Å⁻¹ from it, and interpolated smoothly between the calculated directions. The conductivity mass is from the carriers' mean squared speed in those bands, by Boltzmann's weights. Their kT is set to two fifths of the phonons' energy, so that a parabolic band's current would be carried at that energy.", "For the coupling and the range of masses, a band is taken as a parabola in each direction, which understates α and the polaron's mass where it flattens further out. Where it doesn't reach the phonons' energy, the parabola is fitted where it comes nearest to that, and is rough. In the coupling, a split-off band counts by its Boltzmann factor at 300 K, or is left out if it's over 0.04 eV away and flat in some direction. A polaron's mass is the conductivity mass times the factor that Feynman's whole solution gives for the ellipsoid that best fits its band.", "The remaining notes are on the crystal's structure and ground state.", "Only estimates put some other structures of this formula higher, so one may still be lower. They rest on stored DFT results in VASP's r²SCAN, shifted by a fit to the scale of our DFT code's r²SCAN. Only the shift depends on structures that a learned potential relaxed."]}, "run_times": {"this_property": ["Our DFT code, r²SCAN DFPT Γ-point phonons, permittivity and Born charges with their ground state (16 atoms, 48 k-points, 192-point k-mesh for the field's response in a reduced basis, 448-point k-mesh for the sum of the electric susceptibility): 13 min on 4 vCPUs (Intel Xeon 6975P-C).", "Our DFT code, r²SCAN single point with band energies, 4 runs (16 atoms, 48 k-points): from 8 s (bands at 7 k-points) to 14 s (bands at 56 k-points) on 4 vCPUs (AMD EPYC), summing to 41 s.", "Our DFT code, r²SCAN single point with band energies (16 atoms, 48 k-points, bands at 105 k-points): 8 s on 16 vCPUs (AMD EPYC).", "Together these used 55 vCPU-minutes."]}}